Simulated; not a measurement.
{"formula": "AgGaTeSe", "space_group": "Cc", "property": "dielectric response", "method": {"name": "r²SCAN perturbation theory for the field, and r²SCAN+rVV10 finite displacements for the vibrations, at 0 K", "program": "dft"}, "notes": ["In our tests on crystals that have gaps under 1.5 eV and no Pb or Bi, the electronic permittivity was up to 40% off.", "The indices and the reflectance, at normal incidence, hold well below the gap and above the vibrations, and the polarisability is by Clausius and Mossotti's relation. A single permittivity is a mean over directions, and the single index and the reflectance follow from the mean electronic permittivity. The principal indices are listed lowest first, and the birefringence is their spread.", "Tensors have x along a and y in the plane of a and b, and a Born tensor is that of the atom at its site's listed position, with a row for each direction of the field.", "The listed frequencies are harmonic, at Γ and transverse, with each degenerate set given once. Stability away from Γ wasn't calculated.", "The static permittivity is for a cell that keeps its shape, so it leaves out any part from a piezoelectric strain.", "The values leave out spin–orbit coupling.", "The remaining notes are on the crystal's structure and ground state.", "r²SCAN+rVV10 puts Cu's and Ag's filled d levels too high, so such a compound's gap is typically 0.6 to 1.1 eV too narrow, and can close."], "caution": "Some of these results are doubtful; see the notes after them.", "values": {"static_permittivity": 11.4, "electronic_permittivity": 8.9, "ionic_permittivity": 2.49, "refractive_index": 2.98, "principal_refractive_indices": [2.97, 2.98, 3.001], "birefringence": 0.03, "reflectance_below_the_gap": 0.248, "electronic_polarisability_Å3_per_formula_unit": 18.8, "static_permittivity_tensor": [[11.3, 0, 0.2], [0, 11.3, 0], [0.2, 0, 11.6]], "electronic_permittivity_tensor": [[8.86, 0, 0.08], [0, 8.88, 0], [0.08, 0, 8.96]], "born_charges_e": [{"site": "Ag", "mean": 1.15, "tensor": [[1.24, 0.1, 0.07], [-0.1, 1.23, 0.06], [0.04, 0.01, 0.98]]}, {"site": "Ga", "mean": 2.68, "tensor": [[2.61, -0.35, -0.03], [0.35, 2.62, -0.02], [0.07, 0.01, 2.8]]}, {"site": "Te", "mean": -1.62, "tensor": [[-1.67, 0.24, -0.53], [0.24, -1.67, 0.36], [-0.51, 0.29, -1.53]]}, {"site": "Se", "mean": -2.2, "tensor": [[-2.17, -0.21, 0.49], [-0.28, -2.18, 0.66], [0.4, 0.6, -2.26]]}], "infrared_active_frequencies_cm-1": [25, 25, 54, 56, 73, 73, 119, 121, 133, 134, 145, 152, 155, 159, 170, 203, 208, 224, 224, 234, 235], "permittivity_that_each_adds": [0.03, 0.02, 0.01, 0.0, 0.03, 0.02, 0.1, 0.13, 0.21, 0.03, 0.02, 0.0, 0.06, 0.26, 0.02, 0.38, 0.06, 0.37, 0.17, 0.09, 0.47], "other_optical_frequencies_cm-1": [], "highest_polar_longitudinal_frequency_cm-1": 255}, "structure": {"cell": {"a": 8.706, "b": 8.704, "c": 7.113, "beta": 126.12}, "sites": [["Ag", "4a", 0, 0.135, 0], ["Ga", "4a", 0.0229, 0.3848, 0.4991], ["Te", "4a", 0.152, 0.1351, 0.7505], ["Se", "4a", 0.1268, 0.3899, 0.2485]], "relaxed_in": "r²SCAN+rVV10", "starting_structure": "a calculated one from the Open Quantum Materials Database"}, "ground_state": {"method": "r²SCAN+rVV10", "program": "dft", "energy_above_hull_meV_per_atom": 12, "magnetic_order": "none"}, "notes_on_the_results": {"notes": ["The least direct gap is only 0.78 eV in r²SCAN, whose gaps are usually too narrow, so the electronic permittivity and the figures that follow from it may be too large. In our tests r²SCAN's ε∞ was 7% above measurement in GaAs, but 29% in Cu₂O, whose band edge has d states.", "Of the 2.49 that the ions add to the mean permittivity, 0.47 comes from the vibration at 235 cm⁻¹ (kinetic energy 55% Se and 45% Ga), 0.38 from that at 203 cm⁻¹ (57% Ga and 42% Te) and 0.37 from that at 224 cm⁻¹ (48% Se and 46% Ga). The lowest vibration that adds 0.1 or more is at 119 cm⁻¹ (49% Ag, 33% Te and 15% Ga), and adds 0.10. The polar vibrations' mean frequency, weighted by what each adds and taken over inverse squares, is 170 cm⁻¹. That leaves out those under 73 cm⁻¹, which together add only 0.07.", "The lowest optical vibration's kinetic energy is 60% Ag, 21% Te and 15% Se, and the highest one's 55% Se and 45% Ga."], "on_the_method": {"known_error": "In our tests against measurements, in r²SCAN, electronic permittivities over 5, in transition metals' compounds, were typically 16% too high (12 crystals), and static ones under 20 in those compounds were 13% off (10, mostly measured at room temperature)."}}, "run_times": {"this_property": ["r²SCAN+rVV10 finite-difference Γ-point phonons with their ground state (8 atoms, 180 k-points): 3.2 min on 16 vCPUs (AMD EPYC).", "r²SCAN DFPT permittivity and Born charges with their ground state (8 atoms, 180 k-points, further k-points of its own for the field's response): 4.0 min on 16 vCPUs (AMD EPYC).", "Together these used 1.9 vCPU-hours."]}}